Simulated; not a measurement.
{"formula": "NiAlAm3S7", "space_group": "P6_3", "property": "relaxed structure and formation energy", "method": {"name": "r²SCAN", "program": "dft", "known_error": "On compounds of Pa to Cm in our tests, with or without rVV10, it missed over 50 measured formation enthalpies by 0.07 to 0.08 eV per atom and 147 volumes by 2.2% on average."}, "notes": ["DFT took every step of the relaxation. No distortion of lower symmetry was looked for, except any that an order of spins or orbitals brings, so the crystal may be unstable against one.", "The values with spin–orbit coupling rest on a further run, with no atom moved and the spins started along c. All the others leave it out. With Pa to Cm we haven't tested the coupling's effect on the formation energy against measurement, and it can differ much between functionals and between programs.", "The hull is built from a list of measured and predicted phases of these elements, in the same method. Most of those were relaxed by a learned potential and then loosely by DFT, which in a few left the potential's cell as it was.", "In our tests the cohesive energies of 22 transition metals missed by 0.4 eV per atom on average, and a compound carries its elements' errors in proportion.", "In our tests the cohesive energies of Th to Cm missed by up to 1 eV per atom.", "The density takes Am's mass number as 243.", "A label such as S1 counts that element's sites, in the structure's order.", "Our list of phases has no other structure of this formula, so none was compared.", "Nearly all the compounds of Am from which the hull is built are copies of like elements' compounds, so a missing competing phase is likelier than usual.", "A partly filled 5f shell has several states in r²SCAN, and a calculation can end in one that is up to 0.1 eV per atom above the lowest, with another gap and another ranking of the magnetic orders. In our tests against measurement, r²SCAN bound trivalent americium too weakly, by about 0.8 eV for each Am atom, and tetravalent by 0.4. So it can make americium divalent where it really isn't.", "The moments on americium are the spins alone, without the orbital moment. In trivalent americium, the usual kind, the orbital moment cancels the spin, so americium may really have no moment.", "Americium has no stable isotope, so this crystal is radioactive.", "With spin–orbit coupling a gap in r²SCAN is usually too narrow, so it needn't be nearer the real one than the gap without.", "r²SCAN can choose the wrong magnetic order, or give one to a crystal that really has none."], "values": {"formation_energy_eV_per_atom": -1.592, "energy_above_hull_meV_per_atom": 18, "cohesive_energy_eV_per_atom": 4.57, "band_gap_eV": 0.14, "gap_is_direct": false, "least_direct_gap_eV": 0.15, "density_g_per_cm3": 6.71, "volume_Å3_per_atom": 21.42, "magnetic_order": "ferrimagnetic", "kind_of_order_is_decided_in_this_method": true, "net_moment_μB_per_formula_unit": 18.0, "formation_energy_with_spin_orbit_eV_per_atom": -1.623, "band_gap_with_spin_orbit_eV": 0.0, "dimensions_of_bonding": 3, "is_polar": true, "nearest_neighbours_Å": {"Al–S": 2.24, "Ni–S": 2.41, "Am–S": 2.79}, "neighbours": {"Ni": "6 S (3 at 2.41 and 3 at 2.49 Å) [NiS₆ octahedron, angles 82 to 96°]", "Al": "4 S at 2.24 Å [AlS₄ tetrahedron, angles 104 to 114°]", "Am": "7 S at 2.79 to 2.96 Å", "S1": "1 Al at 2.24 Å and 3 Am at 2.81 Å", "S2": "2 Ni at 2.41 and 2.49 Å (79° apart) and 3 Am (1 at 2.79, 1 at 2.82 and 1 at 2.93 Å)", "S3": "1 Al at 2.24 Å and 3 Am (1 at 2.83, 1 at 2.95 and 1 at 2.96 Å)"}, "shortest_distances_of_other_pairs_Å": {"Ni–Ni": 3.11, "Ni–Am": 3.36, "Al–Am": 3.65}, "lowest_mixture_of_other_formulas": [{"formula": "Am3S4", "space_group": "I-43d", "share_of_atoms": 0.583, "formation_energy_eV_per_atom": -2.149, "structure_is_by_analogy": true}, {"formula": "Al2S3", "space_group": "I4_1/amd", "share_of_atoms": 0.208, "formation_energy_eV_per_atom": -1.244, "structure_is_from": "the Materials Project"}, {"formula": "Ni3S4", "space_group": "Fd-3m", "share_of_atoms": 0.146, "formation_energy_eV_per_atom": -0.484, "structure_is_from": "the Materials Project"}, {"formula": "NiS2", "space_group": "Pa-3", "share_of_atoms": 0.062, "formation_energy_eV_per_atom": -0.429, "structure_is_from": "the Materials Project"}], "energy_above_that_mixture_meV_per_atom": 18}, "structure": {"cell": {"a": 9.761, "c": 6.23}, "sites": [["Ni", "2a", 0, 0, 0], ["Al", "2b", "1/3", "2/3", 0.0904], ["Am", "6c", 0.1459, 0.3764, 0.661], ["S", "2b", "1/3", "2/3", 0.4501], ["S", "6c", 0.0937, 0.2229, 0.2603], ["S", "6c", 0.0935, 0.573, 0.9433]], "relaxed_in": "r²SCAN", "before_relaxation": {"source": "a guess, made by putting other elements into another crystal's structure, with its cell estimated from like compounds, by learned potentials and a fit to DFT's volumes", "space_group": "P6_3", "cell": {"a": 9.808, "c": 6.127}, "sites": [["Ni", "2a", 0, 0, 0], ["Al", "2b", "1/3", "2/3", 0.1303], ["Am", "6c", 0.1448, 0.3729, 0.704], ["S", "2b", "1/3", "2/3", 0.4945], ["S", "6c", 0.0913, 0.229, 0.2713], ["S", "6c", 0.0943, 0.5759, 0.9788]]}}, "notes_on_the_results": {"notes": ["Through its 6 S, Ni shares faces with 2 Ni and 3 Am, edges with 3 Am, and corners with 3 Am. Through its 4 S, Al shares edges with 3 Am, and corners with 6 Am. Through its 7 S, Am shares a face with 1 Ni, edges with 1 Ni, 1 Al and 4 Am, and corners with 1 Ni, 2 Al and 6 Am.", "The formation energy is relative to ferromagnetic fcc Ni, fcc Al, distorted double hcp Am (antiferromagnetic in r²SCAN, unlike the real metal) and orthorhombic S₈.", "The relaxed crystal is itself among the listed phases, one built by analogy with a form of Sm₃NiAlS₇.", "In its magnetic order, a distortion shifts atoms by up to 0.02 Å, which is averaged out in the structure that is given. Before that averaging, half of Am has 7 S at 2.81 to 2.96 Å and half has 7 S at 2.77 to 2.96 Å.", "The band gap is indirect, from M to a point near k = (0.11, 0.11, 0.33). Both edges of the gap belong to the majority spin. The least direct gap within one spin lies at M. r²SCAN puts the filled 5f levels of americium too high and the empty ones too low, so the real gap may be much wider than r²SCAN's. Here k is in the reciprocal axes of the conventional cell.", "With spin–orbit coupling it has no gap, as the valence and conduction bands, of both spins together, overlap by at least 0.03 eV."]}, "run_times": {"relaxation_and_ground_state": ["r²SCAN single point (24 atoms, 36 k-points, spin-polarised): 3.6 min on 4 vCPUs (Intel Xeon).", "r²SCAN single point, 16 runs (spin-polarised): from 51 s (24 atoms, 112 k-points, light settings) to 15 min (48 atoms, 64 k-points, light settings) on 16 vCPUs, summing to 64 min.", "r²SCAN relaxation, 2 runs (24 atoms, spin-polarised): 6.2 min (45 k-points, 6 steps) and 9.1 min (96 k-points, 7 steps) on 16 vCPUs (Intel Xeon).", "r²SCAN single point with band energies, 4 runs (24 atoms, spin-polarised): from 89 s (36 k-points, bands at 16 k-points) to 5.4 min (72 k-points, bands at 93 k-points) on 16 vCPUs (Intel Xeon), summing to 13 min.", "r²SCAN+SOC single point with band energies (24 atoms, 36 k-points, bands at 16 k-points): 14 min on 16 vCPUs (Intel Xeon).", "Together these used 29 vCPU-hours."]}}